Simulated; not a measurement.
{"formula": "ZnInMoO4", "space_group": "Imma", "property": "altermagnetism and spin splitting", "method": {"name": "r²SCAN+U (U = 2.7 eV on Mo)", "program": "dft", "known_error": "Its classing of a given order agreed with a second analysis for all 137 antiferromagnets in our tests, so it is as sure as the calculated order and structure."}, "notes": ["The remaining notes are on the crystal's structure and ground state.", "The gap in r²SCAN+U may be too narrow, but a U on Mo or W can also open a gap in a crystal that is really a metal.", "r²SCAN+U can choose the wrong magnetic order, or give one to a crystal that really has none."], "caution": "The crystal's structure or ground state is in some doubt; see the notes after the results.", "values": {"is_altermagnet": false, "largest_spin_moment_within_a_sphere_μB": 1.76, "best_other_order_less_best_altermagnet_meV_per_magnetic_atom": -1.6}, "structure": {"cell": {"a": 6.348, "b": 6.091, "c": 8.958}, "sites": [["Zn", "4e", 0, 0.25, 0.6232], ["In", "4c", 0.25, 0.25, 0.25], ["Mo", "4a", 0, 0, 0], ["O", "8h", 0, 0.0087, 0.2392], ["O", "8i", 0.2399, 0.25, 0.006]], "relaxed_in": "r²SCAN+U (U = 2.7 eV on Mo)", "starting_structure": "a calculated one from the Alexandria database"}, "ground_state": {"method": "r²SCAN+U", "program": "dft", "energy_above_hull_meV_per_atom": 26, "magnetic_order": "antiferromagnetic"}, "notes_on_the_results": {"notes": ["In the calculated order, spins are opposed in all of the Mo–Mo pairs at 3.05 Å. The real crystal's pattern can be another.", "It isn't an altermagnet, since a translation takes one spin's atoms to the other's, which makes the two spins' bands the same at every k-point. Of the orders that were searched, the best altermagnet lies 1.6 meV per Mo higher. That compares the best order of each sort on the structure and k-points of the search's rougher runs, and so leaves out what each gains by relaxing.", "The remaining notes are on the crystal's structure and ground state.", "A U works against bonds between atoms of Mo or W, and favours moments in their place. In this crystal, atoms of Mo or W have moments, and their polyhedra share edges or faces. Not all such neighbours really bond. But if these do, their moments, their couplings and the gap may be false, and a form with shorter bonds may be more stable. An oxide may also seem much more stable than it is: of 36 with such moments, the U lowered the energy above the hull in 28, and by over 100 meV per atom in 11."]}}